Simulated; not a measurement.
{"formula": "TaAgAl", "space_group": "P2_1/m", "property": "optical response and colour of a metal", "method": {"name": "r²SCAN", "program": "dft", "known_error": "In our tests on 21 metals, its reflectance near 633 nm missed the measured one by 4 percentage points in the median, but by 19 to 28 in copper, TiN and AuAl₂, and in an earlier test by 38 in VN."}, "notes": ["The spectrum is that of independent particles, without local fields or spin–orbit coupling. The free electrons' damping isn't calculated, but taken as 0.1 eV. The transitions between bands are smeared by 0.1 eV, and their lifetimes, which would smooth peaks and dips, are left out.", "A reflectance is a flat surface's at normal incidence, and the colour is that of its mirror reflection in daylight. They and ε are means over polarisations. The film is free-standing and has that mean ε, and the sunlight is AM1.5G. The sphere is far smaller than the wavelength, and a value for a range is a mean over photon energy. The dip is the lowest clear local minimum from 390 to 750 nm, and its place is only rough.", "r²SCAN puts the filled d bands of Ag too high, so any transitions from them begin too low, in a true metal by some tenths of an eV.", "The lowest plasmon is taken as the first energy at which ε₁ rises through zero with an ε₂ under 2, or under 5 if that zero is sharp. The strongest peak of energy loss can lie far higher. Over 8 eV ε₁ often grazes zero, so the plasmon can be many eV wide, and another zero could have counted. Its energy hasn't been tested against measurement."], "values": {"unscreened_plasma_energy_of_free_electrons_eV": 4.38, "least_unscreened_plasma_energy_over_polarisations_eV": 3.85, "polarisation_of_plasmon_and_onset": "in the direction in which the crystal conducts best", "lowest_plasmon_eV": 15.85, "interband_onset_eV": null, "reflectance_percent": {"450 nm": 49, "550 nm": 55, "633 nm": 52, "650 nm": 51}, "permittivity_at_633_nm": {"ε1": 8.0, "ε2": 23}, "dip_in_reflectance": {"wavelength_nm": 740, "reflectance_percent": 50}, "interband_ε2": {"0.5 eV": 36, "0.75 eV": 27, "1 eV": 21, "1.25 eV": 20, "1.5 eV": 20, "2 eV": 24, "3 eV": 16, "5 eV": 10}, "colour_CIELAB": {"L*": 78, "a*": -3, "b*": 4, "C*": 5}, "sunlight_absorbed_by_an_opaque_piece_percent": 46, "daylight_through_a_10_nm_film_percent": 19, "width_of_hyperbolic_range_eV": 0.0, "absorption_of_a_small_sphere_in_water_um2_per_um3": {"400 to 700 nm": 13, "700 to 1350 nm": 5.6}, "mean_interband_ε2_from_800_to_2500_nm": 24}, "structure": {"cell": {"a": 2.9, "b": 4.536, "c": 7.679, "beta": 96.4}, "sites": [["Ta", "2e", 0.1441, 0.25, 0.0995], ["Ag", "2e", 0.7353, 0.25, 0.4389], ["Al", "2e", 0.3643, 0.25, 0.7665]], "relaxed_in": "r²SCAN", "starting_structure": "a calculated one from the Alexandria database"}, "ground_state": {"method": "r²SCAN", "program": "dft", "energy_above_hull_meV_per_atom": 84, "magnetic_order": "none"}, "notes_on_the_results": {"notes": ["The free electrons' plasma energy is 4.38 eV (5.1 along b, 4.1 at 33° from a and 3.9 at 27° from c). The plasmon is given for light polarised in the direction in which the crystal conducts best. That polarisation's ε₁ first rises through zero at 1.20 eV, but with an ε₂ of 23 that is too damped to count as a plasmon. The lowest zero that is sharp, or has little loss, is the plasmon at 15.85 eV.", "Up to 8 eV, the mean ε₂ of the transitions between bands has a local peak of 24 at 2.1 eV. For light polarised in the direction in which the crystal conducts best, the ε₂ of the transitions between bands is already over 1 at 0.3 eV, the lowest energy that is looked at, so no onset is given. A clear window, in which it stays under 1 just above the plasmon, is looked for only where the plasmon lies under 5 eV.", "At 633 nm, depending on the polarisation, the reflectance runs from 50 to 57%, a contrast of 7 points.", "The absorption of a small sphere of it in water has no strong, clear peak between 0.5 and 5 eV, but rises to 53 μm² per μm³ by 5 eV. The sphere's plasmon needs ε₁ near −3.5 and a small ε₂.", "From 3.56 eV to 4.68 eV, ε₁ is negative for one polarisation and positive for another, and that is the widest of several such stretches. But to count as hyperbolic it has to be larger in size than ε₂ in both, and no such range is 0.05 eV wide. Within that stretch it comes nearest at 4.04 eV, where ε is −2.2 + 14i along b and 1.2 + 12i at 13° from a."]}, "run_times": {"this_property": ["r²SCAN single point with independent-particle optics (6 atoms, 640 k-points, 320-point k-mesh for the optics, 77 bands, k·p interpolation between the k-points): 82 s on 4 vCPUs (AMD EPYC)."]}}